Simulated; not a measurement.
{"formula": "Mg4Ag3Ga4", "space_group": "C2/m", "property": "relaxed structure and formation energy", "method": {"name": "r²SCAN", "program": "dft", "known_error": "On alloys and other crystals with few anions or none in our tests, it missed measured formation enthalpies by 0.05 eV per atom and volumes by 1.5% on average. Its competing phases and elements may have used any of our builds. Put on one zero, their energies agreed within 0.13 meV per atom in nine of ten, but about one magnetic run in fifty ended in another state."}, "notes": ["The hull is built from a list of measured and predicted phases of these elements, in the same method. Most of those were relaxed by a learned potential and then loosely by DFT, which in a few left the potential's cell as it was.", "In our tests the cohesive energies of 22 transition metals missed by 0.4 eV per atom on average, and a compound carries its elements' errors in proportion.", "The states at the Fermi level are averaged over about 0.1 eV.", "A label such as Mg1 counts that element's sites, in the structure's order.", "The formation energy is relative to hcp Mg, fcc Ag and α-Ga."], "values": {"formation_energy_eV_per_atom": -0.129, "energy_above_hull_meV_per_atom": 36, "cohesive_energy_eV_per_atom": 2.57, "band_gap_eV": 0.0, "states_at_fermi_level_per_eV_per_atom": 0.29, "unenhanced_sommerfeld_coefficient_mJ_per_K2_per_mol_of_atoms": 0.69, "density_g_per_cm3": 5.83, "volume_Å3_per_atom": 18.13, "magnetic_order": "none", "dimensions_of_bonding": 3, "is_polar": false, "nearest_neighbours_Å": {"Ga–Ga": 2.54, "Ag–Ga": 2.59, "Mg–Ga": 2.93, "Mg–Ag": 2.95}, "neighbours": {"Mg1": "4 Ag at 2.96 Å, 8 Ga at 3.01 to 3.06 Å and 2 Mg at 3.11 Å", "Mg2": "4 Ga at 2.93 Å, 6 Ag (2 at 2.95, 2 at 3.09 and 2 at 3.13 Å) and 3 Mg (1 at 3.05 and 2 at 3.11 Å)", "Ag1": "2 Ga at 2.64 Å (180° apart), 8 Mg (4 at 3.09 and 4 at 3.13 Å) and 2 Ag at 3.11 Å [cuboctahedron]", "Ag2": "3 Ga (1 at 2.59 and 2 at 2.61 Å), 6 Mg (2 at 2.95 and 4 at 2.96 Å) and 2 Ag at 3.11 Å", "Ga1": "3 Ag (2 at 2.61 and 1 at 2.64 Å), 6 Mg (4 at 2.93, 1 at 3.01 and 1 at 3.02 Å) and 2 Ga at 3.11 Å", "Ga2": "4 Ga (2 at 2.54 and 2 at 3.11 Å), 1 Ag at 2.59 Å and 6 Mg (2 at 3.04, 3 at 3.05 and 1 at 3.06 Å)"}, "lowest_mixture_of_other_formulas": [{"formula": "MgAgGa", "space_group": "P-62m", "share_of_atoms": 0.409, "formation_energy_eV_per_atom": -0.156, "structure_is_by_analogy": true}, {"formula": "Mg2Ga5", "space_group": "I4/mmm", "share_of_atoms": 0.318, "formation_energy_eV_per_atom": -0.137, "structure_is_from": "the Materials Project"}, {"formula": "MgAg", "space_group": "Pm-3m", "share_of_atoms": 0.273, "formation_energy_eV_per_atom": -0.211, "structure_is_from": "the Materials Project"}], "energy_above_that_mixture_meV_per_atom": 36}, "structure": {"cell": {"a": 28.922, "b": 4.431, "c": 3.112, "beta": 90.28}, "sites": [["Mg", "4i", 0.1805, 0, 0.4954], ["Mg", "4i", 0.4474, 0, 0.5106], ["Ag", "2a", 0, 0, 0], ["Ag", "4i", 0.3608, 0, 0.0078], ["Ga", "4i", 0.0912, 0, 0.9908], ["Ga", "4i", 0.2713, 0, 0.0021]], "relaxed_in": "r²SCAN", "before_relaxation": {"source": "a calculated one from the Alexandria database", "space_group": "P-1", "cell": {"a": 3.148, "b": 4.397, "c": 15.087, "alpha": 98.09, "beta": 94.26, "gamma": 90.07}, "sites": [["Mg", "2i", 0.3831, 0.8268, 0.6477], ["Mg", "2i", 0.4672, 0.4481, 0.8959], ["Ag", "1a", 0, 0, 0], ["Ag", "2i", 0.1011, 0.6366, 0.2795], ["Ga", "2i", 0.059, 0.0876, 0.1794], ["Ga", "2i", 0.1516, 0.7288, 0.4588]]}}, "notes_on_the_results": {"notes": ["DFT reaches this structure both by itself and after a learned potential has taken the relaxation's first steps. No distortion of lower symmetry was looked for, except any that an order of spins or orbitals brings, so the crystal may be unstable against one.", "The crystal's structure is within 0.1 Å of space group Cmmm.", "The crystal's relaxation began in space group P-1 with 11 atoms in the primitive cell, and ended within 0.03 Å of the higher symmetry of space group C2/m.", "No moments survive from a start with parallel spins."]}, "run_times": {"relaxation_and_ground_state": ["The learned potential PET-MAD, first guess at the structure, which DFT may not use (11 atoms): 10 s on 4 vCPUs (AMD EPYC).", "r²SCAN single point, 2 runs (11 atoms, 60 k-points, spin-polarised): 22 s each on 4 vCPUs (AMD EPYC).", "r²SCAN single point, 2 runs (11 atoms, 168 k-points, light settings): 5 s and 12 s (spin-polarised) on 16 vCPUs (AMD EPYC).", "r²SCAN relaxation, 4 runs (11 atoms): from 13 s (84 k-points, 7 steps) to 62 s (468 k-points, 6 steps) on 16 vCPUs (AMD EPYC), summing to 2.4 min.", "r²SCAN single point with band energies (11 atoms, 224 k-points, bands at 618 k-points): 33 s on 16 vCPUs (AMD EPYC).", "Together these used 55 vCPU-minutes."]}}